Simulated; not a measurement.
{"formula": "Nd3S4", "space_group": "I-43d", "property": "surface energy and work function", "of": {"face": "(2 1 1)", "terminations": ["half a plane of S, with S at 0.52 Å and Nd at 0.96 Å beneath it as cut", "half a plane of S, with S at 0.20 Å and Nd at 1.23 Å beneath it as cut"]}, "method": {"name": "r²SCAN on a slab", "program": "our DFT code", "known_error": "In our r²SCAN tests, work functions were 0.2 eV too low on average and up to 0.7 (37 faces of 16 crystals), and five elements' mean surface energies within 21% of measurement; compounds' are untested."}, "notes": ["The surface stress is rough: in our test on one face of a metal, it went from 0.8 to 1.9 N/m with the mesh and the thickness.", "The cut leaves half of one plane on each side, and a face that ends in a whole plane can have very different values.", "The cut breaks 22.1 Nd–S (2.89 to 3.06 Å) bonds per nm², for the two new faces together.", "The slab's two sides differ, so its energy and stress are their means, and any pair of numbers is in the order of the terminations.", "The slab is bare and stoichiometric. A learned potential (PET-OMat) chose its cut and starting positions, from which r²SCAN relaxed it, with its middle held. A reconstruction may have been missed, and no other thickness was tried.", "The remaining notes are on the crystal's structure and ground state.", "Nd is calculated as trivalent, with its 4f electrons held in the core, so their moment and levels are left out. Its PAW file is pslibrary's, regenerated with an added f projector that was set by agreement with VASP."], "caution": "The crystal's structure or ground state is in some doubt; see the notes after the results.", "structure": {"cell": {"a": 8.588}, "sites": [["Nd", "12a", 0.375, 0, 0.25], ["S", "16c", 0.0739, 0.0739, 0.0739]], "relaxed_in": "r²SCAN", "starting_structure": "a calculated one from the Materials Project", "slab": {"atoms": 42, "thickness_A": 10.5, "surface_cell": {"a": 7.44, "b": 12.15, "gamma": 90.0}}}, "values": {"mean_surface_energy_J_per_m2": 0.75, "work_function_eV": [3.57, 3.7], "mean_tensile_surface_stress_averaged_over_directions_N_per_m": 0.9, "outer_atoms_move_out_from_slab_middle_A": [{"S": -0.12}, {"S": -0.1}]}, "ground_state": {"method": "r²SCAN", "program": "our DFT code", "energy_above_hull_meV_per_atom": 39, "magnetic_order_without_4f_moments": "none"}, "notes_on_the_results": {"notes": ["Another cut of this face gives 0.71 J/m², as the mean of its two sides.", "The remaining notes are on the crystal's structure and ground state.", "Learned potentials relaxed some other structures of this formula and put them higher, and DFT didn't calculate them, so one may still be lower."]}, "run_times": {"this_property": ["The learned potential PET-OMat, first guess at the structure, which DFT may not use (14 atoms): 9 s on 4 vCPUs (Intel Xeon).", "The learned potential PET-OMat, screening and relaxations of candidate slabs, 3 runs (at most 112 atoms): from 53 s (1 face) to 3.2 min (9 faces) on 16 vCPUs, summing to 5.1 min.", "Our DFT code, r²SCAN relaxation in a fixed cell, 7 runs (cell with vacuum): from 42 s (28 atoms, 25 k-points, 6 steps) to 5.1 min (42 atoms, 25 k-points, 8 steps) on 16 vCPUs, summing to 12 min.", "Our DFT code, r²SCAN single point, 10 runs: from 29 s (14 atoms, 784 k-points) to 4.0 min (42 atoms, 40 k-points, cell with vacuum) on 16 vCPUs, summing to 17 min.", "Our DFT code, r²SCAN single point (14 atoms, 704 k-points): 3.2 min on 4 vCPUs (Intel Xeon).", "Together these used 9.4 vCPU-hours.", "These runs were for 7 cuts of its faces together."]}}